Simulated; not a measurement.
{"formula": "Na3PtRh3O8", "space_group": "R-3m", "property": "spin–orbit splittings at the band edges", "method": {"name": "r²SCAN with spin–orbit coupling", "program": "dft", "known_error": "In our tests on 11 semiconductors with no atom heavier than tellurium, r²SCAN's split-off energies were typically 5% under the measured ones (in Carrier and Wei, arXiv:cond-mat/0403409), while its gaps are usually too narrow, and its spin splittings have had only one test against measurement (Sakano et al., arXiv:1205.3005)."}, "notes": ["The bands, and so the gap, were made self-consistent with spin–orbit coupling, with no atom moved.", "The crystal has an inversion, which with time reversal keeps every level twofold, so no band's spins are split.", "Coordinates of k are in the reciprocal axes of the conventional cell.", "The remaining notes are on the crystal's structure and ground state.", "In our tests on compounds of Rh, Ir, Pd, Pt or Au with oxygen or a halogen, the gap in r²SCAN was typically 30 to 50% narrower than HSE06's, which may itself be too wide."], "structure": {"cell": {"a": 6.196, "c": 15.658}, "sites": [["Na", "9d", 0.5, 0, 0.5], ["Pt", "3a", 0, 0, 0], ["Rh", "9e", 0.5, 0, 0], ["O", "6c", 0, 0, 0.2668], ["O", "18h", 0.1646, 0.8354, 0.0646]], "relaxed_in": "r²SCAN", "starting_structure": "a calculated one from the Alexandria database"}, "values": {"r²SCAN_gap_without_the_coupling_eV": 1.7, "r²SCAN_gap_with_the_coupling_eV": 1.73, "valence_top_at": "near k = (0, 0.33, 1.17)", "conduction_bottom_at": "near k = (0, 0.44, 1)", "valence_spin_splitting_meV": 0, "valence_spin_splitting_coefficient_α_eV_Å": 0, "conduction_spin_splitting_meV": 0, "conduction_spin_splitting_coefficient_α_eV_Å": 0}, "ground_state": {"method": "r²SCAN", "program": "dft", "energy_above_hull_meV_per_atom": 15, "magnetic_order": "none"}, "notes_on_the_results": {"notes": ["Without the coupling, neither edge is a threefold level that lies clear of the other bands, so no split-off energy is given."]}, "run_times": {"this_property": ["r²SCAN+SOC single point with band energies (15 atoms, 4×4×4 k-mesh, with a search for the band edges over many further k-points): 12 s on 16 vCPUs (Intel Xeon)."]}}